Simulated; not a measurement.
{"formula": "C12H24CdN10O10", "space_group": "P-1", "property": "band gap under pressure", "method": {"name": "r²SCAN+rVV10, from cells of slightly less and more volume with the shape and atoms relaxed, at 0 K", "program": "dft", "known_error": "In our tests of r²SCAN on nine mostly stiff crystals without moments, the gap's dE/d ln V was on average 1.0 eV from the measured one and its dE/dP 7 meV per GPa, though a soft crystal's error per GPa can be many times that."}, "notes": ["Its molecules, chains or layers are only weakly bound to one another, so the modulus, and any slope per GPa, is rough.", "The remaining notes are on the crystal's structure and ground state.", "In a crystal of molecules, the gap in r²SCAN+rVV10 was typically 35 to 45% narrower than by G₀W₀ in our tests."], "values": {"gap_slope_with_pressure_meV_per_GPa": -120, "gap_slope_with_log_volume_eV": 1.9, "least_direct_gap_slope_with_log_volume_eV": 1.94, "hydrostatic_bulk_modulus_GPa": 15.8}, "structure": {"cell": {"a": 7.64, "b": 7.522, "c": 9.725, "alpha": 77.33, "beta": 82.2, "gamma": 66.24}, "sites": [["Cd", "1a", 0, 0, 0], ["C", "2i", 0.1181, 0.5218, 0.7581], ["C", "2i", 0.2135, 0.524, 0.5084], ["C", "2i", 0.2864, 0.0026, 0.3708], ["C", "2i", 0.354, 0.4282, 0.4081], ["C", "2i", 0.416, 0.2611, 0.6906], ["C", "2i", 0.4881, 0.7416, 0.5502], ["O", "2i", 0.068, 0.6749, 0.4825], ["O", "2i", 0.0788, 0.092, 0.7652], ["O", "2i", 0.2216, 0.6896, 0.0101], ["O", "2i", 0.2316, 0.0992, 0.0465], ["O", "2i", 0.446, 0.1905, 0.8165], ["N", "2i", 0.2559, 0.4306, 0.6483], ["N", "2i", 0.3681, 0.4713, 0.2652], ["N", "2i", 0.3815, 0.7999, 0.6648], ["N", "2i", 0.4571, 0.8266, 0.4118], ["N", "2i", 0.4742, 0.6662, 0.7755], ["H", "2i", 0.006, 0.1889, 0.6874], ["H", "2i", -0.0082, 0.4867, 0.7648], ["H", "2i", 0.0764, 0.6809, 0.7302], ["H", "2i", 0.185, -0.0108, 0.7209], ["H", "2i", 0.1851, 0.4685, 0.8584], ["H", "2i", 0.1852, 0.9641, 0.3269], ["H", "2i", 0.2195, 0.0657, 0.464], ["H", "2i", 0.2719, 0.6224, 0.1041], ["H", "2i", 0.2905, 0.1466, 0.9583], ["H", "2i", 0.3302, 0.6718, 0.9396], ["H", "2i", 0.3383, 0.9941, 0.0973], ["H", "2i", 0.3262, 0.1091, 0.2922]], "relaxed_in": "r²SCAN+rVV10", "starting_structure": "a measured one from the Crystallography Open Database"}, "ground_state": {"method": "r²SCAN+rVV10", "program": "dft", "energy_above_hull_meV_per_atom": 164, "band_gap_eV": 3.66, "magnetic_order": "none"}, "notes_on_the_results": {"notes": ["With 2% less and more volume (steps of 0.02 in ln V), and the shape and atoms relaxed, the pressure changes by +0.34 and −0.29 GPa, which is a bulk modulus of 15.8 GPa. Each 1% of volume changes a by 0.30%, b by 0.74% and c by 0.25%, and the angles too.", "The r²SCAN+rVV10 gap changes by −38 meV when squeezed and by +38 meV when stretched, so dE/d ln V is 1.90 eV and dE/dP is −120.1 meV per GPa.", "The least direct gap changes by −39 meV when squeezed and by +38 meV when stretched, so its dE/d ln V is 1.94 eV and its dE/dP is −122.5 meV per GPa.", "The remaining notes are on the crystal's structure and ground state.", "Its volume ends 5% smaller than in the measured structure from which it began. The calculation leaves out thermal and zero-point expansion."]}, "run_times": {"this_property": ["r²SCAN+rVV10 relaxation in a fixed cell, 11 runs (57 atoms, 80 k-points): from 19 s (1 step) to 4.3 min (8 steps) on 16 vCPUs, summing to 12 min.", "r²SCAN+rVV10 single point with band energies, 3 runs (57 atoms, 3×3×3 k-mesh, bands at 52 k-points): 9 to 16 s each on 16 vCPUs, summing to 34 s.", "Together these used 3.4 vCPU-hours."]}}